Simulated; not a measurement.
{"formula": "Ag10Si3S11", "space_group": "P-1", "property": "point defect", "of": {"defect": "Cl on S's site", "site": ["S", "2i", 0.4704, 0.4962, 0.1577]}, "method": {"name": "HSE06 supercell at one k-point, with the atoms held where r²SCAN left them after a search in PBEsol, and corrected for its size", "program": "VASP 6.6.1, with our DFT code for the band gap and the permittivities, and pydefect 0.10.1 for the correction"}, "notes": ["Only the nearest neighbours are listed, so longer bonds may be left out.", "The remaining notes are on the crystal's structure and ground state.", "r²SCAN puts Cu's and Ag's filled d levels too high, so such a compound's gap is typically 0.6 to 1.1 eV too narrow, and can close."], "caution": "Some of these results are doubtful; see the notes after them.", "structure": {"cell": {"a": 6.433, "b": 12.389, "c": 13.569, "alpha": 68.7, "beta": 80.06, "gamma": 79.15}, "sites": [["Ag", "2i", 0.0087, 0.2668, 0.3129], ["Ag", "2i", 0.0588, 0.687, 0.4706], ["Ag", "2i", 0.1143, 0.9625, 0.6534], ["Ag", "2i", 0.2051, 0.5852, 0.0357], ["Ag", "2i", 0.2349, 0.4007, 0.8316], ["Ag", "2i", 0.2864, 0.8375, 0.1225], ["Ag", "2i", 0.2851, 0.3615, 0.6297], ["Ag", "2i", 0.3278, 0.0234, 0.9009], ["Ag", "2i", 0.3916, 0.9674, 0.2989], ["Ag", "2i", 0.3367, 0.7308, 0.8108], ["Si", "2i", 0.1938, 0.1793, 0.0639], ["Si", "2i", 0.3024, 0.5137, 0.3021], ["Si", "2i", 0.4845, 0.2094, 0.4604], ["S", "2i", 0.0168, 0.5258, 0.6647], ["S", "2i", 0.0312, 0.3285, 0.1049], ["S", "2i", 0.1053, 0.0175, 0.1782], ["S", "2i", 0.1111, 0.2021, 0.911], ["S", "2i", 0.1945, 0.8639, 0.5141], ["S", "2i", 0.285, 0.1564, 0.609], ["S", "2i", 0.3232, 0.6796, 0.3084], ["S", "2i", 0.3954, 0.1718, 0.3365], ["S", "2i", 0.4704, 0.4962, 0.1577], ["S", "2i", 0.4705, 0.8186, 0.9456], ["S", "2i", 0.4819, 0.3963, 0.4295]], "relaxed_in": "r²SCAN", "starting_structure": "a calculated one from the Materials Project"}, "values": {"host_band_gap_eV": 2.01, "stable_charges": [1, -1], "transition_levels": [{"charges": "+1/-1", "above_valence_band_eV": 1.73, "below_conduction_band_eV": 0.28}]}, "ground_state": {"method": "r²SCAN", "program": "our DFT code", "energy_above_hull_meV_per_atom": 0, "magnetic_order": "none"}, "notes_on_the_results": {"notes": ["Charges from +1 to −1 were calculated, in a supercell of 96 atoms whose images lie 12.8 Å apart. There, at one mean-value k-point, away from Γ, VASP relaxed 13 defect structures with PBEsol, and then, with r²SCAN, the best at each charge that the defect held. A relaxation stops, often at its first step in the second functional, once it is predicted to gain under 4 meV more in the first or 8 meV in the second, and that gain is counted. One that runs out of steps may have up to 50 meV left. The size correction (after Kumagai and Oba) uses a static permittivity of 11.3 to 14.7 by axis. Of three sites it is on the one that is lowest at a charge of +1, by 0.28 and 0.71 eV in PBEsol. Its other charges were started only there, and on another site its levels may differ. Of the eleven sites that S has, only three were calculated.", "VASP then ran HSE06 on three of the defect's structures and on the perfect cell, with the atoms held. Those are the states that were stable in r²SCAN or might become so, and the hybrid hasn't tested any other charge. The valence-band top is the perfect cell's highest level, moved by r²SCAN's step from its k-point to the true top, and the gap of 2.0 eV is HSE06's by our DFT code.", "As the Fermi level rises through the gap, the defect's charge goes from +1 to −1. (+1/−1) lies 1.73 eV above the valence-band top and 0.28 eV below the conduction-band bottom. It takes more than one electron at once (negative U), and there the charge 0 lies 0.26 eV higher by a hydrogen-like estimate.", "Counting from the valence-band top, the study from r²SCAN's energies, in the same gap, has (+1/−1) at 1.67 eV.", "At a charge of +1, it has 1 Si at 2.09 Å, where S had 1 Si at 2.13 Å and 3 Ag at 2.41 to 2.76 Å (of which 3 Ag are now 3.22 to 3.73 Å away), and lies 0.3 Å off the site, and one Ag atom has moved 1.9 Å away from the defect's site. At a charge of −1, it has 4 Ag at 2.49 to 2.96 Å, where S had 1 Si at 2.13 Å and 3 Ag at 2.41 to 2.76 Å (of which 1 Si is now 3.26 Å away), and lies 1.1 Å off the site, and one Ag atom has moved 0.8 Å off its site.", "The remaining notes are on the crystal's structure and ground state.", "The crystal's relaxation moved far from the starting structure."], "on_the_method": {"known_error": "Twenty donors' levels were 0.13 eV from measured ones on average, but the eight deeper than 0.1 eV were 0.3 off and the worst 1.2."}}, "run_times": {"this_property": ["Our DFT code, r²SCAN single point (48 atoms, 12 k-points): 7 s on 16 vCPUs (AMD EPYC).", "Our DFT code, HSE06 single point with band energies (48 atoms, 6 k-points, bands at 1 k-point): 4.8 min on 32 vCPUs (Intel Xeon).", "Our DFT code, r²SCAN single point with band energies (48 atoms, 30 k-points, bands at 4 k-points): 61 s on 16 vCPUs (Intel Xeon).", "Our DFT code, r²SCAN DFPT Γ-point phonons, permittivity and Born charges with their ground state (48 atoms, 24 k-points, further k-points of its own for the field's response): 38 min on 16 vCPUs (Intel Xeon).", "Our DFT code, r²SCAN DFPT Γ-point phonons with their ground state (48 atoms, 72 k-points): 70 min on 16 vCPUs (Intel Xeon).", "pydefect, finite-size charge corrections, 14 runs: 2 to 3 s each on 4 vCPUs, summing to 30 s.", "Its runs, timed or not, include those on the perfect crystal, and the semilocal search for the defect's structures."]}}